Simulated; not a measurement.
{"formula": "TlZrF5", "space_group": "P2_1/c", "property": "Seebeck coefficient against doping and temperature", "of": {"carriers": "electrons"}, "method": {"name": "Boltzmann equation at a constant relaxation time, on HSE06's bands with spin–orbit coupling, as our own script fitted them to its levels and r²SCAN's", "program": "The DFT code and BoltzTraP2 26.3.1", "known_error": "In our only tests with gaps over 1 eV in r²SCAN, on three oxides and TiCoSb, whose gaps reach 2.2 eV, it fell short of all 14 measured coefficients, typically by a third."}, "notes": ["BoltzTraP2 interpolated the bands from 318 k-points that symmetry leaves distinct, and misses further points near the edges by about 1 meV.", "Each mass is that of one parabolic band with as many electrons and the same conductivity or Seebeck coefficient.", "While one sign of carrier conducts, the coefficient depends on how the relaxation time changes with energy, and not on its length. The second set of values has scattering in proportion to the density of states, which in doped crystals missed measurements by more, nearly always falling short, and sometimes had the wrong sign.", "The highest power factor is sought among the dopings of 10¹⁷ to 10²¹ per cm³ that give the coefficient the carriers' own sign, and leave the Fermi level within 0.5 eV of the gap.", "Doping only moves the Fermi level in the static crystal's bands, which is crude at 10²¹ per cm³. Phonon drag and polarons are left out, and whether the crystal can be so doped or so heated isn't calculated.", "The remaining notes are on the crystal's structure and ground state.", "The gap of a halide in r²SCAN is typically 25 to 35% too narrow, by our tests.", "With spin–orbit coupling a gap in r²SCAN is usually too narrow, so it needn't be nearer the real one than the gap without."], "caution": "Some of these results are doubtful; see the notes after them.", "values": {"net_doping_per_cm3": [1e+18, 1e+19, 1e+20, 1e+21], "seebeck_coefficient_microvolt_per_K": {"300 K": [-587, -390, -204, -70], "600 K": [-683, -485, -290, -116], "900 K": [-730, -531, -334, -144]}, "seebeck_coefficient_with_scattering_by_density_of_states_microvolt_per_K": {"300 K": [-516, -320, -149, -47], "600 K": [-628, -431, -240, -86], "900 K": [-683, -485, -290, -111]}, "seebeck_coefficient_by_axis_microvolt_per_K": {"best conducting": {"300 K": [-579, -382, -196, -62], "600 K": [-672, -474, -279, -107], "900 K": [-718, -520, -323, -136]}, "second": {"300 K": [-622, -424, -231, -85], "600 K": [-712, -513, -317, -131], "900 K": [-750, -552, -354, -157]}, "third": {"300 K": [-523, -326, -133, -18], "600 K": [-601, -403, -208, -54], "900 K": [-655, -457, -261, -97]}}, "conductivity_over_relaxation_time_1e18_per_ohm_m_s": {"300 K": [0.024, 0.23, 2.2, 20], "600 K": [0.021, 0.21, 2.1, 20], "900 K": [0.02, 0.2, 1.9, 18]}, "conductivity_over_relaxation_time_by_axis_1e18_per_ohm_m_s": {"best conducting": {"300 K": [0.048, 0.47, 4.4, 35], "600 K": [0.039, 0.39, 3.8, 33], "900 K": [0.035, 0.35, 3.4, 30]}, "second": {"300 K": [0.019, 0.19, 2.0, 24], "600 K": [0.022, 0.22, 2.2, 25], "900 K": [0.023, 0.23, 2.3, 24]}, "third": {"300 K": [0.0041, 0.04, 0.31, 0.84], "600 K": [0.002, 0.02, 0.17, 0.76], "900 K": [0.0013, 0.013, 0.12, 0.69]}}, "fermi_level_above_the_conduction_band_bottom_eV": {"300 K": [-0.11, -0.05, 0.02, 0.16], "600 K": [-0.28, -0.16, -0.04, 0.14], "900 K": [-0.47, -0.29, -0.11, 0.12]}, "conductivity_mass_in_electron_masses": {"300 K": [1.2, 1.2, 1.3, 1.4], "600 K": [1.3, 1.3, 1.4, 1.4], "900 K": [1.4, 1.4, 1.5, 1.6]}, "seebeck_mass_in_electron_masses": {"300 K": [2.1, 2.1, 2.1, 2.4], "600 K": [2.2, 2.2, 2.2, 2.2], "900 K": [2.1, 2.1, 2.1, 1.9]}, "highest_power_factor_over_relaxation_time_1e10_W_per_m_K2_s": {"300 K": 10, "600 K": 27, "900 K": 39}, "doping_at_that_power_factor_per_cm3": {"300 K": 2e+20, "600 K": 7e+20, "900 K": 7e+20}, "seebeck_coefficient_at_that_power_factor_microvolt_per_K": {"300 K": -141, "600 K": -146, "900 K": -169}, "gap_of_these_bands_eV": 5.68}, "structure": {"cell": {"a": 7.311, "b": 7.959, "c": 7.954, "beta": 114.89}, "sites": [["Tl", "4e", 0.0652, 0.0404, 0.3016], ["Zr", "4e", 0.4882, 0.6623, 0.66], ["F", "4e", 0.1955, 0.7073, 0.5974], ["F", "4e", 0.2195, 0.2081, 0.6687], ["F", "4e", 0.3219, 0.0079, 0.9353], ["F", "4e", 0.4811, 0.7106, 0.9314], ["F", "4e", 0.4943, 0.5647, 0.2083]], "relaxed_in": "r²SCAN", "starting_structure": "a measured one from the Crystallography Open Database"}, "ground_state": {"method": "r²SCAN", "program": "dft", "energy_above_hull_meV_per_atom": 0, "magnetic_order": "none"}, "notes_on_the_results": {"notes": ["The bands are r²SCAN's, corrected by a fit to HSE06's own levels at 48 k-points. Near the edges the fit misses a point that is left out of it by about 8 meV, on average.", "The bands have a gap of 5.68 eV, against a gap of 4.95 eV in r²SCAN with spin–orbit coupling.", "Within 0.3 eV of their bottom, the conduction bands have minima at the zone-boundary point k = (0.5, 0, 0) (one valley), at Γ (one valley, 0.03 eV higher) and at a point near k = (0.22, 0, 0.02) (2 valleys, 0.12 eV higher). Here k is in the reciprocal axes of the conventional cell. Near the valence band's top the fit misses one of HSE06's own levels by 36 meV. Valleys with a barrier of under 15 meV between them count as one.", "The values without an axis are for grains of all orientations side by side. In so low a symmetry the axes are the conductivity's principal ones, which are found anew at each doping and temperature. It can conduct under 5% as well along the third as it does at best, so the coefficient there is of little use."]}, "run_times": {"this_property": ["r²SCAN+SOC single point with band energies, 8 runs (28 atoms, 24 k-points): from 19 s (bands at 14 k-points) to 1.9 min (bands at 61 k-points) on 16 vCPUs, summing to 9.5 min.", "Gaussian-process model of a hybrid's correction to the bands, 4 runs: 2 s each on 4 vCPUs (AMD EPYC), summing to 8 s.", "HSE06+SOC single point with band energies, 7 runs (28 atoms, 12 k-points, bands at 6 k-points, light settings): 2.1 to 3.2 min each on 32 vCPUs (Intel Xeon), summing to 18 min.", "BoltzTraP2, band interpolation and Boltzmann transport (28 atoms, 10 bands, 318 irreducible k-points): 4 s on 4 vCPUs (AMD EPYC).", "BoltzTraP2, band interpolation and search for valleys (28 atoms, 10 bands, 318 irreducible k-points): 3 s on 4 vCPUs (AMD EPYC).", "Together these used 12 vCPU-hours."]}}